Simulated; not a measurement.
{"formula": "FePd2Pt2", "space_group": "I4/mmm", "property": "orbital make-up of the electronic states", "method": {"name": "r²SCAN, with Löwdin's projections of the states", "program": "our DFT code", "known_error": "In our tests on 61 crystals, our DFT code and VASP agreed within 0.05 eV on a centre and 1 point on a share nine times in ten, but another choice of orbitals often changes a share by 10 to 60% of itself, and typically moves a centre by 0.1 eV, or by 0.3 for an early metal's d and 0.7 for a metal's p."}, "notes": ["Our DFT code projects the states on free atoms' orbitals, made orthogonal by Löwdin's method, and our own script averages over energy, so counts and shares are approximate.", "A shell's centre is the mean energy of the middle 80% of its filled states, over all its element's atoms, and its marks are the means around their 10% and 90% points. Its count includes its share of the bonds, so a formally empty shell has one too.", "Energies are from the Fermi level, and states are counted down to −12 eV. A shell may have gaps between its marks, so its centre is a mean and needn't be a level. Weight in a distant band can pull a mark far out, and the centre too.", "Densities of states are of both spins, and are converged to about 5%, except beside narrow peaks and in dips. Those at the Fermi level are averaged over about 0.1 eV, so beside a steep edge they take in its tail.", "The rest of the states lies in shells that aren't named, such as most elements' outer s, or in no orbital, as between the atoms. Most metals' empty p shells aren't projected on, so their neighbours' counts and shares take in part of that weight.", "These states are calculated without spin–orbit coupling, which would split Pt 5d.", "The remaining notes are on the crystal's structure and ground state.", "r²SCAN puts the magnetic metals Cr, Fe and Co too low in energy beside many of their compounds, so one that has been made can seem unstable, most of all where that element is among its competing phases.", "r²SCAN can give a metal moments that are too large, or that the real one lacks, and can choose the wrong order."], "caution": "The crystal's structure or ground state is in some doubt; see the notes after the results.", "structure": {"cell": {"a": 2.738, "c": 19.484}, "sites": [["Fe", "2a", 0, 0, 0], ["Pd", "4e", 0, 0, 0.1981], ["Pt", "4e", 0, 0, 0.4073]], "relaxed_in": "r²SCAN", "starting_structure": "a calculated one from the Alexandria database"}, "values": {"filled_shells": {"Fe 3d": {"electrons_per_atom": 6.4, "centre_eV": -3.54, "lower_mark_eV": -5.8, "upper_mark_eV": -0.8}, "Pd 4d": {"electrons_per_atom": 9.3, "centre_eV": -2.46, "lower_mark_eV": -4.7, "upper_mark_eV": -0.5}, "Pt 5d": {"electrons_per_atom": 9.0, "centre_eV": -3.42, "lower_mark_eV": -5.7, "upper_mark_eV": -0.9}}, "states_at_the_fermi_level_per_eV_per_atom": 0.81, "mean_states_per_eV_per_atom_in_ranges_from_the_fermi_level": {"−1.5 to 0 eV": 1.44, "−0.3 to 0 eV": 1.31, "0 to 0.3 eV": 0.64, "0 to 1.5 eV": 0.61}, "shares_at_the_fermi_level_percent": {"Pd 4d": 46, "Pt 5d": 25, "Fe 3d": 18, "the rest": 12}, "states_at_the_fermi_level_per_eV_per_atom_of_its_element": {"Fe 3d": 0.72, "Pd 4d": 0.93, "Pt 5d": 0.5}}, "ground_state": {"method": "r²SCAN", "program": "our DFT code", "energy_above_hull_meV_per_atom": 8, "magnetic_order": "antiferromagnetic", "kind_of_order_is_decided_in_this_method": false}, "notes_on_the_results": {"notes": ["Within 1.5 eV of the Fermi level the density of states, per eV and atom and averaged over about 0.1 eV, is highest (1.76) at −0.35 eV. Within 1.5 eV of the Fermi level it is lowest (0.54) at +0.50 eV.", "The remaining notes are on the crystal's structure and ground state.", "The magnetic order is undecided, since the lowest states are too close to rank with confidence."]}, "run_times": {"this_property": ["Our DFT code, r²SCAN single point with density of states (10 atoms, 507 k-points, 2,304-point k-mesh for the density of states, spin-polarised): 32 s on 16 vCPUs (AMD EPYC)."]}}